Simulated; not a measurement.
{"formula": "MgFeRh4Ga2", "space_group": "P4/mmm", "property": "electric field gradients and quadrupole couplings", "method": {"name": "r²SCAN", "program": "dft", "known_error": "In our tests on 74 crystals, none a known magnet or with a U, 83 quadrupole couplings lay typically 10% from the measured ones, but small ones can be far off, and in four salts with nearly degenerate d orbitals Fe's Mössbauer splittings were mostly 1.6 to 3 times too large."}, "notes": ["The gradients are for atoms at rest. Vzz is the tensor's principal value of largest size. A coupling is the size of eQVzz/h, for the isotope's tabulated quadrupole moment Q (Stone, IAEA, INDC(NDS)-0833, 2021). A site's number counts its element's sites in the structure's order.", "The gradients are those of the magnetic state, whose order, uneven filling of the orbitals or slight distortion can give a site a gradient or an asymmetry that the structure's symmetry forbids. Where it makes a site's atoms differ, the largest is given. An NQR line leaves out the hyperfine field of that order, which would split it.", "The remaining notes are on the crystal's structure and ground state.", "r²SCAN can give a metal moments that are too large, or that the real one lacks, and can choose the wrong order."], "caution": "Some of these results are doubtful; see the notes after them.", "structure": {"cell": {"a": 4.252, "c": 6.022}, "sites": [["Mg", "1a", 0, 0, 0], ["Fe", "1d", 0.5, 0.5, 0.5], ["Rh", "4i", 0, 0.5, 0.2568], ["Ga", "1b", 0, 0, 0.5], ["Ga", "1c", 0.5, 0.5, 0]], "relaxed_in": "r²SCAN", "starting_structure": "a calculated one from the Open Quantum Materials Database"}, "values": {"sites": {"Mg": {"Vzz_1e21_V_per_m2": -0.06, "asymmetry": 0.0, "isotope": "25Mg", "quadrupole_coupling_size_MHz": 0.286, "highest_NQR_line_MHz": 0.086}, "Fe": {"Vzz_1e21_V_per_m2": 0.78, "asymmetry": 0.0}, "Rh": {"Vzz_1e21_V_per_m2": 0.82, "asymmetry": 0.0}, "Ga1": {"Vzz_1e21_V_per_m2": -0.62, "asymmetry": 0.0, "Vzz_axis": "along c", "isotope": "69Ga", "quadrupole_coupling_size_MHz": 2.58, "highest_NQR_line_MHz": 1.29}, "Ga2": {"Vzz_1e21_V_per_m2": 0.68, "asymmetry": 0.0, "Vzz_axis": "along c", "isotope": "69Ga", "quadrupole_coupling_size_MHz": 2.8, "highest_NQR_line_MHz": 1.4}}}, "ground_state": {"method": "r²SCAN", "program": "dft", "energy_above_hull_meV_per_atom": 0, "magnetic_order": "ferromagnetic"}, "notes_on_the_results": {"notes": ["By Löwdin's projections, Ga1's p orbital along the axis of Vzz holds 0.85 electrons, and the two across it 0.82 each on average; Ga2's p orbital along the axis of Vzz holds 0.84 electrons, and the two across it 0.87 each on average. These counts move charge from anions to cations, so they compare only between sites with like neighbours, and to about 0.03 electron. In our tests an imbalance of under 0.2 electron followed the gradient poorly.", "At Mg, Fe and Rh, a coarser mesh of k-points may change the gradient by up to a quarter, or by 0.04 × 10²¹ V/m² where it is small."]}, "run_times": {"this_property": ["r²SCAN single point with electric field gradients, 2 runs (8 atoms, spin-polarised): 36 s (1,694 k-points) and 58 s (3,528 k-points) on 16 vCPUs (AMD EPYC).", "r²SCAN single point (8 atoms, 768 k-points, spin-polarised): 52 s on 4 vCPUs (AMD EPYC).", "Together these used 29 vCPU-minutes."]}}